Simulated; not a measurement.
{"series": "Responses to fields and strains: AlN with 4 Mg on cation sites and 2 X on cation sites, in a cell of 48 formula units, stress-free", "what_changes": "the element X", "about": "These values are gathered from the members' own records, and the series may have further members that aren't given here. A pair of members is compared in the methods that have both. The methods disagree on it if two put it in opposite orders, each by more than any stated margin, and it's otherwise too close to tell if one is within that margin. Signs are counted likewise. A percentage is null where the mean size is within the margin. Agreement between methods doesn't show that they're right.", "quantities": [{"quantity": "the wurtzite phase's static permittivity along c", "methods_and_checks": ["DFT, for one domain at 0 K, from structures that the learned potential PET-MAD proposed. Each functional has its own relaxations. Against measurements, the static permittivity of stress-free cells in r²SCAN+rVV10 had errors of −35 to +15% (9 values) in AlN and its alloys."], "members": [{"member": "Ta", "r²SCAN+rVV10": 9.8, "r²SCAN": 9.81, "PBEsol": 10.51, "LDA": 10.26, "HSE06": 9.8}, {"member": "V", "r²SCAN+rVV10": 10.09, "r²SCAN": 10.12, "PBEsol": 10.89, "LDA": 10.6, "HSE06": 10.04}], "agreement": {"margin": 0.05, "all methods": {"on_each_member's_sign": {"agree": 2, "disagree": 0}, "on_each_pair's_order": {"agree": 1, "disagree": 0}}, "r²SCAN against r²SCAN+rVV10": {"on_each_member's_sign": {"agree": 2, "disagree": 0}, "on_each_pair's_order": {"agree": 1, "disagree": 0}, "mean_difference": 0.02, "mean_absolute_difference_as_percent_of_the_mean_size": 0.2, "mean_absolute_difference_in_changes_between_members_as_percent_of_their_mean_size": 6.9}, "PBEsol against r²SCAN+rVV10": {"on_each_member's_sign": {"agree": 2, "disagree": 0}, "on_each_pair's_order": {"agree": 1, "disagree": 0}, "mean_difference": 0.755, "mean_absolute_difference_as_percent_of_the_mean_size": 7.6, "mean_absolute_difference_in_changes_between_members_as_percent_of_their_mean_size": 31.0}, "LDA against r²SCAN+rVV10": {"on_each_member's_sign": {"agree": 2, "disagree": 0}, "on_each_pair's_order": {"agree": 1, "disagree": 0}, "mean_difference": 0.485, "mean_absolute_difference_as_percent_of_the_mean_size": 4.9, "mean_absolute_difference_in_changes_between_members_as_percent_of_their_mean_size": 17.2}, "HSE06 against r²SCAN+rVV10": {"on_each_member's_sign": {"agree": 2, "disagree": 0}, "on_each_pair's_order": {"agree": 1, "disagree": 0}, "mean_difference": -0.025, "mean_absolute_difference_as_percent_of_the_mean_size": 0.3, "mean_absolute_difference_in_changes_between_members_as_percent_of_their_mean_size": 17.2}}}, {"quantity": "the wurtzite phase's e33, in C/m²", "methods_and_checks": ["DFT, for one domain at 0 K, from structures that the learned potential PET-MAD proposed. Each functional has its own relaxations. Against measurements, the constants e of stress-free cells in r²SCAN+rVV10 had errors of −13 to +24% (14 values) in AlN and its alloys."], "members": [{"member": "Ta", "r²SCAN+rVV10": 1.71, "r²SCAN": 1.65, "PBEsol": 1.78, "LDA": 1.87, "HSE06": 1.73}, {"member": "V", "r²SCAN+rVV10": 1.56, "r²SCAN": 1.51, "PBEsol": 1.64, "LDA": 1.71, "HSE06": 1.55}], "agreement": {"margin": 0.015, "all methods": {"on_each_member's_sign": {"agree": 2, "disagree": 0}, "on_each_pair's_order": {"agree": 1, "disagree": 0}}, "r²SCAN against r²SCAN+rVV10": {"on_each_member's_sign": {"agree": 2, "disagree": 0}, "on_each_pair's_order": {"agree": 1, "disagree": 0}, "mean_difference": -0.055, "mean_absolute_difference_as_percent_of_the_mean_size": 3.4, "mean_absolute_difference_in_changes_between_members_as_percent_of_their_mean_size": 6.7}, "PBEsol against r²SCAN+rVV10": {"on_each_member's_sign": {"agree": 2, "disagree": 0}, "on_each_pair's_order": {"agree": 1, "disagree": 0}, "mean_difference": 0.075, "mean_absolute_difference_as_percent_of_the_mean_size": 4.6, "mean_absolute_difference_in_changes_between_members_as_percent_of_their_mean_size": 6.7}, "LDA against r²SCAN+rVV10": {"on_each_member's_sign": {"agree": 2, "disagree": 0}, "on_each_pair's_order": {"agree": 1, "disagree": 0}, "mean_difference": 0.155, "mean_absolute_difference_as_percent_of_the_mean_size": 9.5, "mean_absolute_difference_in_changes_between_members_as_percent_of_their_mean_size": 6.7}, "HSE06 against r²SCAN+rVV10": {"on_each_member's_sign": {"agree": 2, "disagree": 0}, "on_each_pair's_order": {"agree": 1, "disagree": 0}, "mean_difference": 0.005, "mean_absolute_difference_as_percent_of_the_mean_size": 0.9, "mean_absolute_difference_in_changes_between_members_as_percent_of_their_mean_size": 20.0}}}, {"quantity": "the wurtzite phase's d33 with its plane clamped, in pm/V", "methods_and_checks": ["DFT, for one domain at 0 K, from structures that the learned potential PET-MAD proposed. Each functional has its own relaxations. Against measurements, the constants d of stress-free cells in r²SCAN+rVV10 had errors of −22 to +28% (9 values) in AlN and its alloys."], "members": [{"member": "Ta", "r²SCAN+rVV10": 5.23, "r²SCAN": 5.05, "PBEsol": 5.96, "LDA": 5.99, "HSE06": 5.35}, {"member": "V", "r²SCAN+rVV10": 4.61, "r²SCAN": 4.46, "PBEsol": 5.3, "LDA": 5.3, "HSE06": 4.6}], "agreement": {"margin": 0.05, "all methods": {"on_each_member's_sign": {"agree": 2, "disagree": 0}, "on_each_pair's_order": {"agree": 1, "disagree": 0}}, "r²SCAN against r²SCAN+rVV10": {"on_each_member's_sign": {"agree": 2, "disagree": 0}, "on_each_pair's_order": {"agree": 1, "disagree": 0}, "mean_difference": -0.165, "mean_absolute_difference_as_percent_of_the_mean_size": 3.4, "mean_absolute_difference_in_changes_between_members_as_percent_of_their_mean_size": 4.8}, "PBEsol against r²SCAN+rVV10": {"on_each_member's_sign": {"agree": 2, "disagree": 0}, "on_each_pair's_order": {"agree": 1, "disagree": 0}, "mean_difference": 0.71, "mean_absolute_difference_as_percent_of_the_mean_size": 14.4, "mean_absolute_difference_in_changes_between_members_as_percent_of_their_mean_size": 6.5}, "LDA against r²SCAN+rVV10": {"on_each_member's_sign": {"agree": 2, "disagree": 0}, "on_each_pair's_order": {"agree": 1, "disagree": 0}, "mean_difference": 0.725, "mean_absolute_difference_as_percent_of_the_mean_size": 14.7, "mean_absolute_difference_in_changes_between_members_as_percent_of_their_mean_size": 11.3}, "HSE06 against r²SCAN+rVV10": {"on_each_member's_sign": {"agree": 2, "disagree": 0}, "on_each_pair's_order": {"agree": 1, "disagree": 0}, "mean_difference": 0.055, "mean_absolute_difference_as_percent_of_the_mean_size": 1.3, "mean_absolute_difference_in_changes_between_members_as_percent_of_their_mean_size": 21.0}}}, {"quantity": "the wurtzite phase's thickness coupling kt², in %", "methods_and_checks": ["DFT, for one domain at 0 K, from structures that the learned potential PET-MAD proposed. Each functional has its own relaxations. Against measurements, the coupling of stress-free cells in r²SCAN+rVV10 had errors of −4 to +94% (7 values) in AlN and its alloys."], "members": [{"member": "Ta", "r²SCAN+rVV10": 9.3, "r²SCAN": 8.8, "PBEsol": 10.2, "LDA": 11.0, "HSE06": 9.6}, {"member": "V", "r²SCAN+rVV10": 7.4, "r²SCAN": 7.0, "PBEsol": 8.3, "LDA": 8.8, "HSE06": 7.4}], "agreement": {"margin": 0.15, "all methods": {"on_each_member's_sign": {"agree": 2, "disagree": 0}, "on_each_pair's_order": {"agree": 1, "disagree": 0}}, "r²SCAN against r²SCAN+rVV10": {"on_each_member's_sign": {"agree": 2, "disagree": 0}, "on_each_pair's_order": {"agree": 1, "disagree": 0}, "mean_difference": -0.45, "mean_absolute_difference_as_percent_of_the_mean_size": 5.4, "mean_absolute_difference_in_changes_between_members_as_percent_of_their_mean_size": 5.3}, "PBEsol against r²SCAN+rVV10": {"on_each_member's_sign": {"agree": 2, "disagree": 0}, "on_each_pair's_order": {"agree": 1, "disagree": 0}, "mean_difference": 0.9, "mean_absolute_difference_as_percent_of_the_mean_size": 10.8, "mean_absolute_difference_in_changes_between_members_as_percent_of_their_mean_size": 0.0}, "LDA against r²SCAN+rVV10": {"on_each_member's_sign": {"agree": 2, "disagree": 0}, "on_each_pair's_order": {"agree": 1, "disagree": 0}, "mean_difference": 1.55, "mean_absolute_difference_as_percent_of_the_mean_size": 18.6, "mean_absolute_difference_in_changes_between_members_as_percent_of_their_mean_size": 15.8}, "HSE06 against r²SCAN+rVV10": {"on_each_member's_sign": {"agree": 2, "disagree": 0}, "on_each_pair's_order": {"agree": 1, "disagree": 0}, "mean_difference": 0.15, "mean_absolute_difference_as_percent_of_the_mean_size": 1.8, "mean_absolute_difference_in_changes_between_members_as_percent_of_their_mean_size": 15.8}}}, {"quantity": "the wurtzite phase's C33, in GPa", "methods_and_checks": ["DFT, for one domain at 0 K, from structures that the learned potential PET-MAD proposed. Each functional has its own relaxations. Against measurements, the stiffness of stress-free cells in r²SCAN+rVV10 had errors of −16 to +14% (19 values) in AlN and its alloys."], "members": [{"member": "Ta", "r²SCAN+rVV10": 327.0, "r²SCAN": 327.0, "PBEsol": 299.0, "LDA": 312.0, "HSE06": 323.0}, {"member": "V", "r²SCAN+rVV10": 338.0, "r²SCAN": 338.0, "PBEsol": 310.0, "LDA": 323.0, "HSE06": 337.0}], "agreement": {"margin": 1.5, "all methods": {"on_each_member's_sign": {"agree": 2, "disagree": 0}, "on_each_pair's_order": {"agree": 1, "disagree": 0}}, "r²SCAN against r²SCAN+rVV10": {"on_each_member's_sign": {"agree": 2, "disagree": 0}, "on_each_pair's_order": {"agree": 1, "disagree": 0}, "mean_difference": 0.0, "mean_absolute_difference_as_percent_of_the_mean_size": 0.0, "mean_absolute_difference_in_changes_between_members_as_percent_of_their_mean_size": 0.0}, "PBEsol against r²SCAN+rVV10": {"on_each_member's_sign": {"agree": 2, "disagree": 0}, "on_each_pair's_order": {"agree": 1, "disagree": 0}, "mean_difference": -28.0, "mean_absolute_difference_as_percent_of_the_mean_size": 8.4, "mean_absolute_difference_in_changes_between_members_as_percent_of_their_mean_size": 0.0}, "LDA against r²SCAN+rVV10": {"on_each_member's_sign": {"agree": 2, "disagree": 0}, "on_each_pair's_order": {"agree": 1, "disagree": 0}, "mean_difference": -15.0, "mean_absolute_difference_as_percent_of_the_mean_size": 4.5, "mean_absolute_difference_in_changes_between_members_as_percent_of_their_mean_size": 0.0}, "HSE06 against r²SCAN+rVV10": {"on_each_member's_sign": {"agree": 2, "disagree": 0}, "on_each_pair's_order": {"agree": 1, "disagree": 0}, "mean_difference": -2.5, "mean_absolute_difference_as_percent_of_the_mean_size": 0.8, "mean_absolute_difference_in_changes_between_members_as_percent_of_their_mean_size": 27.3}}}]}